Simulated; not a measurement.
{"formula": "CsKSnO3", "space_group": "Cmcm", "property": "spin–orbit splittings at the band edges", "method": {"name": "r²SCAN with spin–orbit coupling", "program": "dft", "known_error": "In our tests on 11 semiconductors with no atom heavier than tellurium, r²SCAN's split-off energies were typically 5% under the measured ones (in Carrier and Wei, arXiv:cond-mat/0403409), while its gaps are usually too narrow, and its spin splittings have had only one test against measurement (Sakano et al., arXiv:1205.3005)."}, "notes": ["The bands, and so the gap, were made self-consistent with spin–orbit coupling, with no atom moved.", "The crystal has an inversion, which with time reversal keeps every level twofold, so no band's spins are split.", "Coordinates of k are in the reciprocal axes of the conventional cell.", "The remaining notes are on the crystal's structure and ground state.", "The gap in r²SCAN is typically 20 to 30% too narrow, by our tests."], "structure": {"cell": {"a": 6.476, "b": 12.47, "c": 5.894}, "sites": [["Cs", "4c", 0, 0.2408, 0.25], ["K", "4c", 0, 0.9137, 0.25], ["Sn", "4c", 0, 0.5498, 0.25], ["O", "4c", 0, 0.7056, 0.25], ["O", "8e", 0.2961, 0, 0]], "relaxed_in": "r²SCAN", "starting_structure": "a calculated one, made by putting other elements into a structure from the Materials Project or the Crystallography Open Database and relaxing it with the learned potential PET-OMat"}, "values": {"r²SCAN_gap_without_the_coupling_eV": 2.82, "r²SCAN_gap_with_the_coupling_eV": 2.82, "valence_top_at": "near k = (0, 0.83, 0)", "conduction_bottom_at": "Γ", "valence_spin_splitting_meV": 0, "valence_spin_splitting_coefficient_α_eV_Å": 0, "conduction_spin_splitting_meV": 0, "conduction_spin_splitting_coefficient_α_eV_Å": 0}, "ground_state": {"method": "r²SCAN", "program": "dft", "energy_above_hull_meV_per_atom": 7, "magnetic_order": "none"}, "notes_on_the_results": {"notes": ["Without the coupling, neither edge is a threefold level that lies clear of the other bands, so no split-off energy is given.", "The remaining notes are on the crystal's structure and ground state.", "The crystal lies 7 meV per atom above another structure of this formula, one from Alexandria in space group C2/c."]}, "run_times": {"this_property": ["r²SCAN+SOC single point with band energies (12 atoms, 48 k-points, with a search for the band edges over many further k-points): 10 s on 16 vCPUs (Intel Xeon)."]}}